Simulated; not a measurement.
{"material": "amorphous Hf₀.₈Sc₀.₂O₁.₃₈N₀.₃₅ on GaN", "family": "amorphous insulators on GaN and silicon carbide", "design": {"channel": "GaN", "host": "Hf", "guest": "Sc", "share": 0.2, "nitrogen": 0.2}, "what": "one cell of amorphous Hf₀.₈Sc₀.₂O₁.₃₈N₀.₃₅", "formula": "Hf32Sc8N14O55", "method": "Quenched from the melt with the learned potential PET-MAD, which also gave the vibrations, and relaxed with its cell in r²SCAN (our DFT code). The gap with vibrations is from one snapshot, so its difference from the gap at rest is noisy. A gap is at Γ. It passes over one filled level for every 20 anions, and up to as many empty ones that are spread over fewer than ten atoms. The optical permittivity is from r²SCAN in VASP.", "check_against_measurements": {"summary": "Barriers for holes were compared with 18 photoemission values from three groups, mostly of simple oxides on GaN. A change of insulator within one group's values was 0.63 eV off, against 1.03 eV for predicting no change, but among the metal oxides alone it was hardly better than predicting no change. Barriers for electrons failed the same check (1.6 eV off, no better than no change), and oxynitrides, the interface's own dipole and the other properties are unchecked.", "properties": {"barrier for holes": {"bar": "missed, with an error in a change of 0.63 eV, where 0.5 was allowed and predicting no change gives 1.03", "least_change_taken_as_resolved": "0.65 eV"}}, "failed": {"barrier for electrons": "an error in a change of 1.63 eV, against a bar of 0.50 and 1.60 for predicting no change"}}, "known_limit": "Against 12 measured cases on GaN and SiC, ten of this method's conduction edges were within about 0.8 eV, as often high as low. MgO's was about 3 eV too low, and that of an oxide of Al and Ti 1.5 eV too high. So a change in the barrier for electrons between insulators was no better than predicting none.", "caveats": ["By our own rule, a cell is partly crystallised if its cations' strongest Bragg peak is over half a perfect crystal's. Glassy ones have 0.15 to 0.4 of it, and some lie between.", "The hybrid's gaps of these glasses can miss those of real films by about 2 eV either way. Silica's is 9.9 eV against a measured 8.9 (Afanas'ev and Stesmans, 2000), and MgO's barriers on GaN are 2.3 eV for holes and 0.1 for electrons, against a measured 1.2 and 2.8 (Supardan and colleagues, 2019)."], "quench_ps": 13.8, "partly_crystallised": false, "density_g_cm3": 8.127, "optical_permittivity_zz": 4.581, "gap_ev": {"r2scan": 3.411, "hse06": 4.268, "dielectric_dependent_pbe0": 4.755, "dielectric_dependent_pbe0_with_vibrations": 4.499}, "cations": {"Hf": {"anions_around": 6.188, "median_bond_angstrom": 2.13}, "Sc": {"anions_around": 6.25, "median_bond_angstrom": 2.137}}, "largest_force_left_ev_angstrom": 0.041, "structure_from_learned_potential": {"lattice_angstrom": [[11.368, 0.0, 0.0], [0.0, 11.368, 0.0], [0.0, 0.0, 11.368]], "sites_fractional": [["Hf", 0.2582, 0.3493, 0.617], ["O", 0.4035, 0.1007, 0.3342], ["Hf", 0.7092, 0.5361, 0.637], ["O", 0.1305, 0.0209, 0.4246], ["O", 0.9203, 0.1448, 0.1446], ["O", 0.776, 0.7948, 0.2868], ["O", 0.7425, 0.5875, 0.2206], ["O", 0.8272, 0.3739, 0.6357], ["O", 0.4069, 0.6107, 0.3889], ["Hf", 0.2629, 0.809, 0.019], ["O", 0.1651, 0.6126, 0.3246], ["O", 0.0836, 0.5792, 0.5413], ["O", 0.1118, 0.7593, 0.7741], ["O", 0.6976, 0.4456, 0.8052], ["Hf", 0.4042, 0.6381, 0.7484], ["Hf", 0.4752, 0.4647, 0.4805], ["O", 0.6031, 0.3508, 0.0658], ["O", 0.3314, 0.9571, 0.0909], ["Hf", 0.8739, 0.4748, 0.1712], ["Hf", 0.6827, 0.6038, 0.9241], ["Sc", 0.0852, 0.1554, 0.7497], ["O", 0.2949, 0.4798, 0.5049], ["O", 0.198, 0.2525, 0.2867], ["O", 0.9614, 0.3129, 0.9929], ["O", 0.4451, 0.0855, 0.8891], ["O", 0.8641, 0.5976, 0.5747], ["O", 0.7678, 0.3496, 0.2286], ["Hf", 0.8023, 0.6564, 0.4039], ["O", 0.7051, 0.6759, 0.7466], ["Sc", 0.2033, 0.544, 0.1634], ["O", 0.3611, 0.4411, 0.1652], ["O", 0.342, 0.6881, 0.9105], ["N", 0.5081, 0.3436, 0.3331], ["O", 0.8158, 0.5035, 0.999], ["Hf", 0.0643, 0.2678, 0.1433], ["Hf", 0.2502, 0.6635, 0.4716], ["Hf", 0.2409, 0.8529, 0.6906], ["O", 0.9113, 0.5332, 0.346], ["O", 0.6374, 0.9245, 0.7622], ["O", 0.2694, 0.6724, 0.6477], ["O", 0.0687, 0.0787, 0.9114], ["Hf", 0.0036, 0.7116, 0.6356], ["O", 0.3359, 0.0036, 0.6485], ["Hf", 0.5054, 0.3974, 0.7641], ["Sc", 0.3072, 0.0207, 0.4688], ["N", 0.7266, 0.7606, 0.9888], ["N", 0.523, 0.5406, 0.6441], ["O", 0.8724, 0.9605, 0.9317], ["N", 0.5619, 0.5999, 0.0964], ["Hf", 0.0319, 0.8934, 0.8708], ["Hf", 0.3543, 0.2694, 0.204], ["N", 0.3753, 0.834, 0.4965], ["Sc", 0.4239, 0.1522, 0.7125], ["Hf", 0.8176, 0.1742, 0.2905], ["Hf", 0.2787, 0.0857, 0.9486], ["N", 0.6358, 0.8394, 0.5243], ["O", 0.8837, 0.2151, 0.7952], ["Hf", 0.5161, 0.7445, 0.4203], ["Hf", 0.765, 0.8389, 0.6606], ["O", 0.1079, 0.3473, 0.7404], ["Hf", 0.6533, 0.7488, 0.1537], ["N", 0.2611, 0.1943, 0.7947], ["O", 0.5148, 0.5567, 0.8729], ["Hf", 0.8209, 0.1905, 0.621], ["Sc", 0.0685, 0.4751, 0.3729], ["N", 0.4433, 0.3173, 0.6051], ["N", 0.2237, 0.2383, 0.0513], ["O", 0.079, 0.9801, 0.692], ["Hf", 0.2374, 0.3557, 0.895], ["Hf", 0.5588, 0.21, 0.9671], ["O", 0.458, 0.16, 0.1114], ["O", 0.5907, 0.9252, 0.0697], ["Hf", 0.5043, 0.9136, 0.6258], ["O", 0.1251, 0.8143, 0.5425], ["O", 0.421, 0.8126, 0.7417], ["O", 0.9045, 0.8063, 0.7622], ["Hf", 0.6059, 0.4466, 0.2056], ["Hf", 0.1008, 0.1976, 0.4288], ["Sc", 0.7278, 0.9302, 0.3829], ["Hf", 0.6985, 0.9295, 0.9313], ["Hf", 0.5579, 0.1839, 0.4157], ["Hf", 0.4944, 0.9947, 0.1993], ["O", 0.9724, 0.2662, 0.327], ["O", 0.3115, 0.6775, 0.1272], ["N", 0.5409, 0.839, 0.2771], ["O", 0.0989, 0.359, 0.5081], ["Hf", 0.4052, 0.5533, 0.0181], ["O", 0.7285, 0.2195, 0.4702], ["N", 0.6481, 0.0814, 0.2918], ["Hf", 0.8694, 0.3965, 0.8572], ["N", 0.0522, 0.4419, 0.1844], ["N", 0.8867, 0.8108, 0.5146], ["O", 0.5778, 0.237, 0.7882], ["O", 0.4184, 0.3559, 0.928], ["Hf", 0.9871, 0.9623, 0.5262], ["O", 0.8224, 0.0114, 0.6282], ["O", 0.987, 0.1622, 0.5736], ["O", 0.0917, 0.8162, 0.018], ["O", 0.8799, 0.0364, 0.388], ["Sc", 0.9919, 0.4465, 0.6281], ["O", 0.2362, 0.9234, 0.8688], ["O", 0.7082, 0.1165, 0.9717], ["Sc", 0.8927, 0.133, 0.9663], ["O", 0.5214, 0.0807, 0.5595], ["O", 0.2206, 0.5002, 0.9909], ["O", 0.2493, 0.1887, 0.532], ["O", 0.3213, 0.459, 0.7586], ["O", 0.9539, 0.5223, 0.7818], ["N", 0.6475, 0.5768, 0.4513]]}, "structure_after_r2scan": {"lattice_angstrom": [[11.436, 0.073, -0.323], [0.073, 11.414, -0.225], [-0.323, -0.225, 11.202]], "sites_fractional": [["Hf", 0.2582, 0.35, 0.6156], ["O", 0.4012, 0.1054, 0.3314], ["Hf", 0.7134, 0.5272, 0.6186], ["O", 0.1311, 0.0153, 0.4194], ["O", 0.9211, 0.1336, 0.1414], ["O", 0.7749, 0.7932, 0.2862], ["O", 0.7523, 0.5858, 0.2078], ["O", 0.837, 0.3723, 0.6341], ["O", 0.4003, 0.605, 0.396], ["Hf", 0.2621, 0.8127, 0.0225], ["O", 0.1568, 0.6156, 0.3235], ["O", 0.0864, 0.5758, 0.5465], ["O", 0.1191, 0.7638, 0.7753], ["O", 0.6987, 0.4434, 0.7879], ["Hf", 0.4093, 0.6382, 0.7582], ["Hf", 0.4623, 0.4602, 0.4836], ["O", 0.586, 0.3696, 0.0857], ["O", 0.3311, 0.9605, 0.0986], ["Hf", 0.8731, 0.4598, 0.1596], ["Hf", 0.6996, 0.6149, 0.8952], ["Sc", 0.0915, 0.1509, 0.7538], ["O", 0.284, 0.4692, 0.4934], ["O", 0.1959, 0.2495, 0.2882], ["O", 0.9307, 0.3144, 0.0093], ["O", 0.4602, 0.0816, 0.8885], ["O", 0.8665, 0.5935, 0.5692], ["O", 0.769, 0.3453, 0.2318], ["Hf", 0.8078, 0.6488, 0.3936], ["O", 0.7166, 0.6732, 0.73], ["Sc", 0.1903, 0.55, 0.154], ["O", 0.3418, 0.4471, 0.1726], ["O", 0.359, 0.6956, 0.9237], ["N", 0.5013, 0.3421, 0.338], ["O", 0.8151, 0.5103, 0.9882], ["Hf", 0.0654, 0.2606, 0.1411], ["Hf", 0.252, 0.6696, 0.4688], ["Hf", 0.2432, 0.8559, 0.6984], ["O", 0.9186, 0.5266, 0.3406], ["O", 0.6408, 0.9231, 0.7553], ["O", 0.277, 0.6758, 0.6476], ["O", 0.0547, 0.0812, 0.9108], ["Hf", 0.0092, 0.7139, 0.6289], ["O", 0.3358, 0.9976, 0.6443], ["Hf", 0.5123, 0.3999, 0.7677], ["Sc", 0.3108, 0.0181, 0.4613], ["N", 0.7127, 0.7646, 0.9849], ["N", 0.5265, 0.5425, 0.6457], ["O", 0.8596, 0.9574, 0.9214], ["N", 0.535, 0.6158, 0.1672], ["Hf", 0.0271, 0.8981, 0.8698], ["Hf", 0.3498, 0.2784, 0.2103], ["N", 0.3777, 0.8299, 0.4786], ["Sc", 0.4243, 0.1492, 0.7153], ["Hf", 0.8165, 0.1704, 0.2787], ["Hf", 0.302, 0.0898, 0.9584], ["N", 0.6339, 0.8227, 0.5201], ["O", 0.879, 0.2131, 0.7938], ["Hf", 0.5139, 0.7381, 0.3991], ["Hf", 0.7701, 0.8426, 0.6557], ["O", 0.116, 0.3453, 0.744], ["Hf", 0.6474, 0.7546, 0.1539], ["N", 0.2674, 0.1872, 0.7995], ["O", 0.5296, 0.5602, 0.8947], ["Hf", 0.8299, 0.1867, 0.6155], ["Sc", 0.0787, 0.4707, 0.3729], ["N", 0.4445, 0.3147, 0.6063], ["N", 0.22, 0.2458, 0.0475], ["O", 0.0763, 0.9763, 0.6919], ["Hf", 0.2442, 0.3582, 0.8969], ["Hf", 0.5586, 0.2229, 0.9802], ["O", 0.4419, 0.1658, 0.1018], ["O", 0.5817, 0.9249, 0.0688], ["Hf", 0.5025, 0.904, 0.6189], ["O", 0.1292, 0.813, 0.5399], ["O", 0.4274, 0.8119, 0.7419], ["O", 0.9091, 0.7965, 0.7596], ["Hf", 0.613, 0.461, 0.2399], ["Hf", 0.1001, 0.1922, 0.4272], ["Sc", 0.7189, 0.9298, 0.3845], ["Hf", 0.6855, 0.9358, 0.9326], ["Hf", 0.5538, 0.1863, 0.4225], ["Hf", 0.4955, 0.0022, 0.2004], ["O", 0.9717, 0.2612, 0.3235], ["O", 0.2991, 0.6859, 0.1359], ["N", 0.5511, 0.8571, 0.2824], ["O", 0.0952, 0.3534, 0.5118], ["Hf", 0.4117, 0.5602, 0.0412], ["O", 0.721, 0.2237, 0.4778], ["N", 0.6445, 0.0889, 0.2906], ["Hf", 0.8661, 0.3933, 0.8515], ["N", 0.0548, 0.4348, 0.1804], ["N", 0.89, 0.8083, 0.5098], ["O", 0.5794, 0.2409, 0.8016], ["O", 0.4217, 0.3563, 0.9271], ["Hf", 0.9913, 0.9591, 0.5164], ["O", 0.82, 0.0095, 0.6178], ["O", 0.9939, 0.1552, 0.5724], ["O", 0.0914, 0.825, 0.0163], ["O", 0.8762, 0.0358, 0.3842], ["Sc", 0.9957, 0.4493, 0.6314], ["O", 0.2418, 0.9318, 0.8742], ["O", 0.7038, 0.1196, 0.9889], ["Sc", 0.883, 0.1302, 0.9623], ["O", 0.5148, 0.0707, 0.5558], ["O", 0.2265, 0.5116, 0.9821], ["O", 0.2531, 0.1858, 0.5321], ["O", 0.3277, 0.463, 0.7568], ["O", 0.9579, 0.5148, 0.7921], ["N", 0.6525, 0.5564, 0.4322]]}, "run_times": ["r²SCAN and HSE06 on the channel's crystal in our DFT code (4 atoms): 11 s on 16 vCPUs (Intel Xeon).", "melt, quench and vibrations of the glass with PET-MAD, 6 runs (109 atoms): 2,616 to 2,756 s each on 4 vCPUs (AMD EPYC).", "r²SCAN relaxation of the glass in our DFT code, 6 runs (109 atoms): 191 to 831 s each on 16 vCPUs (AMD EPYC, Intel Xeon).", "levels of the glass in our DFT code, once with HSE06 and twice with dielectric-dependent PBE0, 6 runs (109 atoms): 595 to 1,064 s each on 16 vCPUs (AMD EPYC, Intel Xeon).", "melt and quench of the insulator on the channel with PET-MAD, 10 runs (285 atoms): 974 to 1,470 s each on 16 vCPUs (AMD EPYC, Intel Xeon).", "r²SCAN relaxation of the stack in our DFT code, 10 runs (375 atoms): 334 to 789 s each on 16 vCPUs (AMD EPYC, Intel Xeon)."]}